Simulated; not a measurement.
{"formula": "Ti4NiAu", "space_group": "P4/mmm", "property": "orbital make-up of the electronic states", "method": {"name": "r²SCAN, with Löwdin's projections of the states", "program": "our DFT code", "known_error": "In our tests on 61 crystals, our DFT code and VASP agreed within 0.05 eV on a centre and 1 point on a share nine times in ten, but another choice of orbitals often changes a share by 10 to 60% of itself, and typically moves a centre by 0.1 eV, or by 0.3 for an early metal's d and 0.7 for a metal's p."}, "notes": ["Our DFT code projects the states on free atoms' orbitals, made orthogonal by Löwdin's method, and our own script averages over energy, so counts and shares are approximate.", "A shell's centre is the mean energy of the middle 80% of its filled states, over all its element's atoms, and its marks are the means around their 10% and 90% points. Its count includes its share of the bonds, so a formally empty shell has one too.", "Energies are from the Fermi level, and states are counted down to −12 eV, or −17 for Ti 3d. A shell may have gaps between its marks, so its centre is a mean and needn't be a level. Weight in a distant band can pull a mark far out, and the centre too.", "Densities of states are of both spins, and are converged to about 5%, except beside narrow peaks and in dips. Those at the Fermi level are averaged over about 0.1 eV, so beside a steep edge they take in its tail.", "The rest of the states lies in shells that aren't named, such as most elements' outer s, or in no orbital, as between the atoms. Most metals' empty p shells aren't projected on, so their neighbours' counts and shares take in part of that weight.", "These states are calculated without spin–orbit coupling, which would split Au 5d."], "caution": "The crystal's structure or ground state is in some doubt; see the notes after the results.", "values": {"filled_shells": {"Ti 3d": {"electrons_per_atom": 2.9, "centre_eV": -1.52, "lower_mark_eV": -3.9, "upper_mark_eV": -0.5}, "Ni 3d": {"electrons_per_atom": 8.8, "centre_eV": -2.6, "lower_mark_eV": -3.5, "upper_mark_eV": -1.3}, "Au 5d": {"electrons_per_atom": 9.6, "centre_eV": -5.35, "lower_mark_eV": -6.4, "upper_mark_eV": -3.7}}, "states_at_the_fermi_level_per_eV_per_atom": 0.63, "mean_states_per_eV_per_atom_in_ranges_from_the_fermi_level": {"−1.5 to 0 eV": 1.08, "−0.3 to 0 eV": 0.51, "0 to 0.3 eV": 0.67, "0 to 1.5 eV": 1.39}, "shares_at_the_fermi_level_percent": {"Ti 3d": 64, "Ni 3d": 11, "Au 5d": 2, "the rest": 22}, "states_at_the_fermi_level_per_eV_per_atom_of_its_element": {"Ti 3d": 0.61, "Ni 3d": 0.41, "Au 5d": 0.089}}, "structure": {"cell": {"a": 2.99, "c": 10.559}, "sites": [["Ti", "2g", 0, 0, 0.3187], ["Ti", "2h", 0.5, 0.5, 0.1447], ["Ni", "1a", 0, 0, 0], ["Au", "1d", 0.5, 0.5, 0.5]], "relaxed_in": "r²SCAN", "starting_structure": "a calculated one from the Open Quantum Materials Database"}, "ground_state": {"method": "r²SCAN", "program": "our DFT code", "energy_above_hull_meV_per_atom": 64, "magnetic_order": "antiferromagnetic", "kind_of_order_is_decided_in_this_method": false}, "notes_on_the_results": {"notes": ["Within 1.5 eV of the Fermi level the density of states, per eV and atom and averaged over about 0.1 eV, is highest (2.39) at −0.90 eV. It stays above half of that from −1.13 to −0.68 eV. Within 1.5 eV of the Fermi level it is lowest (0.48) at −0.20 eV.", "The remaining notes are on the crystal's structure and ground state.", "The magnetic order is undecided, since the lowest states are too close to rank with confidence. Only some starts reach its moments, and DFT often gives such a metal moments that the real one lacks, so this one's may not be real."]}, "run_times": {"this_property": ["Our DFT code, r²SCAN single point with density of states (12 atoms, 324 k-points, 1,792-point k-mesh for the density of states, spin-polarised): 32 s on 16 vCPUs (AMD EPYC)."]}}